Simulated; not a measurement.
{"formula": "Ag3Au2Bi2", "space_group": "C2/m", "property": "Bader charges", "method": {"name": "r²SCAN, with Bader's analysis of the density", "program": "our DFT code", "known_error": "In our tests on over 100 crystals, our DFT code's and VASP's mean charges of an element differed by 0.01 e in the median, and by about 0.3 e at most, in perchlorates, where our DFT code's match a calculation with all the electrons."}, "notes": ["Sites are numbered by element in the order of the structure's list, and are given only where an element's atoms differ by 0.05 e or more.", "A Bader charge is not an oxidation state: in a salt it's usually smaller, and in an alloy it also counts how the atoms share the space.", "Our own script averages the atoms' charges, and gives any maximum of the density on a bond between two like atoms of a non-metal or metalloid to those atoms.", "Electrons between the atoms, as in an electride, count as an atom's unless the density has a maximum there.", "The values leave out spin–orbit coupling."], "values": {"mean_charges_e": {"Ag": 0.05, "Au": -0.52, "Bi": 0.44}, "charges_of_unlike_sites_e": {"Ag1": 0.09, "Ag2": 0.04}, "mean_basin_volumes_Å3": {"Ag": 18.6, "Au": 22.3, "Bi": 25.3}}, "structure": {"cell": {"a": 10.499, "b": 4.279, "c": 7.168, "beta": 110.38}, "sites": [["Ag", "2a", 0, 0, 0], ["Ag", "4i", 0.1156, 0, 0.4322], ["Au", "4i", 0.3354, 0, 0.7987], ["Bi", "4i", 0.3723, 0, 0.2422]], "relaxed_in": "r²SCAN", "starting_structure": "a calculated one from the Alexandria database"}, "ground_state": {"method": "r²SCAN", "program": "our DFT code", "energy_above_hull_meV_per_atom": 107, "magnetic_order": "none"}, "run_times": {"this_property": ["Our DFT code, r²SCAN single point with Bader charges (7 atoms, 576 k-points): 36 s on 4 vCPUs (AMD EPYC)."]}}